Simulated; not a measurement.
{"formula": "BaPdO2", "space_group": "Cmcm", "property": "lattice thermal conductivity", "of": {"temperature_K": 300}, "method": {"name": "the phonons' Boltzmann equation with three-phonon, four-phonon and isotope scattering, and wave-like tunnelling between branches, on forces from r²SCAN", "program": "The DFT code, phono3py 4.13 and FourPhonon 1.3, with our own scripts for the force constants", "known_error": "In our test of r²SCAN near 300 K on 44 crystals that are bonded in three dimensions, it lay typically 13% above single crystals' measured values and 50% above polycrystals', and one in ten was off by a factor of 2."}, "notes": ["The crystal is taken as perfectly ordered, and any mixing of its elements on one kind of site, as in a solid solution, would usually lower the conductivity, and greatly if their masses differ widely.", "The conductivity is a mean over directions, for the perfect lattice as it is at 0 K, whether or not that survives to this temperature.", "The force constants were fitted to the forces in 140 randomly displaced supercells, with Born charges found by perturbation theory with r²SCAN.", "The strongest bonds set the cubic forces' share, which says little of a loosely held atom.", "The carriers' medians are weighted by the heat that each mode carries, and that of the free path needn't be the product of the other two. These medians follow whichever modes still carry the heat, so more scattering can raise them.", "The carriers' speed along a direction is only its part that way, and the figures that name no direction are of the mean.", "Branches are counted from the lowest at each wavevector.", "The phonons' mesh has 1,430 wavevectors, and a listed mode's share of the heat is that of all its equivalent wavevectors together. The modes nearest Γ also stand for the longer waves that the mesh misses, so their shares, and those of the lowest frequencies, depend on the mesh.", "Tunnelling between branches is in the conductivity, and is left out of the shares of the heat and of the medians.", "Wavevectors q are in the reciprocal axes of the conventional cell.", "The remaining notes are on the crystal's structure and ground state.", "In our tests on compounds of Rh, Ir, Pd, Pt or Au with oxygen or a halogen, the gap in r²SCAN was typically 30 to 50% narrower than HSE06's, which may itself be too wide."], "caution": "The crystal's structure or ground state is in some doubt; see the notes after the results.", "structure": {"cell": {"a": 4.553, "b": 11.133, "c": 5.998}, "sites": [["Ba", "4c", 0, 0.1889, 0.25], ["Pd", "4c", 0, 0.4938, 0.25], ["O", "8f", 0, 0.376, 0.5103]], "relaxed_in": "r²SCAN", "starting_structure": "a calculated one, made by putting other elements into a structure from the Materials Project or the Crystallography Open Database and relaxing it with the learned potential PET-OMat"}, "values": {"conductivity_W_per_m_K": 7.1, "conductivity_by_axis_W_per_m_K": {"a": 4.2, "b": 5.8, "c": 11}, "isotopically_pure_conductivity_W_per_m_K": 7.3, "conductivity_in_100_nm_grains_W_per_m_K": 4.9, "conductivity_by_axis_within_one_100_nm_grain_W_per_m_K": {"a": 2.7, "b": 3.2, "c": 8.7}, "frequency_below_which_heat_is_carried_in_100_nm_grains_cm-1": {"50%": 88, "90%": 227}, "percent_of_heat_by_the_lowest_three_branches_in_100_nm_grains": 48, "lattice_thermal_diffusivity_mm2_per_s": 3.9, "isochoric_heat_capacity_MJ_per_m3_K": 1.84, "heat_carriers": {"median_free_path_nm": 20, "median_speed_km_per_s": 2.4, "median_lifetime_ps": 9.6, "percent_of_heat_capacity_that_carries_half_the_heat": 3.5}, "heat_carriers_along_the_best_direction": {"median_speed_km_per_s": 2.6, "median_lifetime_ps": 3.9, "percent_of_heat_capacity_that_carries_half_the_heat": 3.4}, "heat_carriers_along_the_worst_direction": {"median_speed_km_per_s": 1.3, "median_lifetime_ps": 14, "percent_of_heat_capacity_that_carries_half_the_heat": 1.1}, "frequency_below_which_heat_is_carried_cm-1": {"50%": 60, "90%": 204}, "percent_of_heat_by_frequency_cm-1": {"0 to 25": 16, "25 to 50": 26, "50 to 75": 17, "75 to 100": 8, "100 to 125": 6, "125 to 150": 4, "150 to 175": 3, "175 to 200": 9, "200 to 225": 4, "225 to 250": 4, "over 250": 4}, "percent_of_heat_by_branch": {"1": 22, "2": 17, "3": 23, "4": 3, "5": 3, "6": 3, "7 to 24": 29}, "modes_that_carry_the_most_heat": [{"branch": 3, "at": "q = (0, 1/5, 0)", "equivalent_wavevectors": 2, "frequency_cm-1": 29, "speed_km_per_s": 4.8, "lifetime_ps": 120, "percent_of_heat": 3.1}, {"branch": 3, "at": "q = (0, 0, 1/11)", "equivalent_wavevectors": 2, "frequency_cm-1": 28, "speed_km_per_s": 5.3, "lifetime_ps": 110, "percent_of_heat": 2.8}, {"branch": 3, "at": "q = (1/13, 1/5, 0)", "equivalent_wavevectors": 4, "frequency_cm-1": 35, "speed_km_per_s": 4.3, "lifetime_ps": 55, "percent_of_heat": 1.8}, {"branch": 2, "at": "q = (0, 1/5, 1/11)", "equivalent_wavevectors": 4, "frequency_cm-1": 22, "speed_km_per_s": 2.7, "lifetime_ps": 140, "percent_of_heat": 1.8}, {"branch": 2, "at": "q = (1/13, 1/5, 1/11)", "equivalent_wavevectors": 8, "frequency_cm-1": 25, "speed_km_per_s": 2.6, "lifetime_ps": 82, "percent_of_heat": 1.7}, {"branch": 3, "at": "q = (1/13, 0, 1/11)", "equivalent_wavevectors": 4, "frequency_cm-1": 33, "speed_km_per_s": 4.6, "lifetime_ps": 46, "percent_of_heat": 1.7}, {"branch": 1, "at": "q = (1/13, 0, 0)", "equivalent_wavevectors": 2, "frequency_cm-1": 10, "speed_km_per_s": 1.7, "lifetime_ps": 560, "percent_of_heat": 1.7}, {"branch": 1, "at": "q = (0, 1/5, 0)", "equivalent_wavevectors": 2, "frequency_cm-1": 10, "speed_km_per_s": 1.7, "lifetime_ps": 450, "percent_of_heat": 1.5}], "heat_capacity_weighted_anharmonic_linewidth_percent_of_frequency": 2.3, "cubic_forces_at_classical_thermal_displacements_percent_of_harmonic": 17, "four_phonon_percent_of_heat_carrying_phonons_scattering": 6, "tunnelling_percent_of_conductivity": 2}, "ground_state": {"method": "r²SCAN", "program": "dft", "energy_above_hull_meV_per_atom": 21, "magnetic_order": "none"}, "notes_on_the_results": {"notes": ["The conductivity would be 7% higher without four-phonon scattering, and 1% lower in the relaxation-time approximation.", "Our own correction for the longest sound waves, which phono3py's mesh samples poorly, gives 9% of the conductivity.", "The grains' walls are taken to scatter every phonon. The conductivity in grains includes 0.15 W/(m K) of tunnelling, which was calculated again with the walls' scattering added to the modes' widths. The values by axis within one grain include tunnelling.", "By the fitted force constants, the lowest optical mode at Γ is 91 cm⁻¹, moving the atoms mostly along c, with 50% of its kinetic energy on Ba and 42% on Pd; and the lowest mode of the waves that double the cell, at q = (1/2, 1/2, 0), is 50 cm⁻¹, with 48% of its kinetic energy on Pd, 40% on Ba and 12% on O. A mode can be low because its atoms are heavy, so these shares needn't show which atom is held most loosely.", "A separate calculation of its harmonic spectrum, by frozen waves, found no imaginary mode at its own wavevectors.", "The remaining notes are on the crystal's structure and ground state.", "The crystal lies 21 meV per atom above another structure of this formula, one from our own calculations in space group Pnma."]}, "run_times": {"this_property": ["Drawing of randomly displaced supercells: 3 s on 4 vCPUs (AMD EPYC).", "r²SCAN single point, 118 runs: from 13 s (24 atoms, 12 k-points) to 30 s (40 atoms, 9 k-points) on 4 vCPUs (AMD EPYC), summing to 46 min.", "r²SCAN single point, 26 runs: from 8 s (32 atoms, 16 k-points) to 19 s (40 atoms, 3×3×3 k-mesh) on 16 vCPUs (AMD EPYC), summing to 4.8 min.", "r²SCAN DFPT permittivity and Born charges with their ground state (8 atoms, 96 k-points, further k-points of its own for the field's response): 12 s on 16 vCPUs (AMD EPYC).", "phono3py and FourPhonon, phonon Boltzmann transport with three-phonon scattering and randomly sampled four-phonon processes, after a fit of force constants to given forces (8 atoms, 1,430 three-phonon q-points): 5.1 min on 16 vCPUs (AMD EPYC).", "Together these used 5.8 vCPU-hours."]}}